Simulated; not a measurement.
{"film": "amorphous In–Ga–Zn oxide (In:Ga:Zn = 1:3:2)", "defect": "an oxygen vacancy", "method": "Plane-wave PAW DFT in VASP 6.6.1, with the potentials In_d, Ga_d_GW, Zn, O and H, at 450 eV, in a periodic amorphous cell of about 72 metal atoms, made self-consistent at the one k-point (¼, ¼, ¼). Each run begins with a rough one in PBEsol, which in a charged cell gives a BRMIX warning, as it starts from neutral atoms. Every run is a single point at a structure that r²SCAN relaxed in our DFT code, in a cell that a learned potential had quenched. A defect's structure is a minimum from a search about one site. It needn't be the lowest there, nor its charge the stable one. The cell has one defect for about 100 O, and a uniform background cancels any charge. Its O are matched to the perfect film's by the least movement, which also names any vacant site, and a distance from the defect is from the nearest of that site and its H. r²SCAN and LAK are meta-GGAs, and HSE06 is a screened hybrid. A quadrupole coupling, as NMR sees it, is C_Q = eQV_zz/h, where V_zz is the largest principal value in size of the electric field gradient at the nucleus, with the atoms at rest and no spin. η is that tensor's asymmetry, from 0 to 1, and near 1 the sign of C_Q means little. Q is 2.85783 for ²H, −25.58 for ¹⁷O, 772 for ¹¹⁵In, 107 for ⁷¹Ga and 122 for ⁶⁷Zn, in mb (Pyykkö, Mol. Phys. 116, 1328, 2018), the last good to 8%. The cores are frozen, so their polarisation is left out. The atoms described are any H, any hydroxyl's O, the nearest metal to any H on metal and, where electrons are trapped, the nearby metal or pair of metals whose spheres gain most s electrons in r²SCAN. Beside an H, those must also match the metals that hold the electrons in our DFT code. If that leaves no O or no metal, the most changed one is added, which is that within 4 Å whose 1s level the defect moves most, up or down. In, Ga and Zn count as bonded to O within 2.65, 2.35 and 2.5 Å, and to H within 2.45, 2.2 and 2.25, and H to O within 1.3.", "film's_making": "The film is modelled by 8 cubic, periodic and stoichiometric cells of 168 atoms, with no surface and no hydrogen of their own. A learned potential cooled each from a melt, at 10 K/ps from 1,900 to 700 K, at no pressure. r²SCAN relaxed the cells to zero pressure, though a cube keeps a shear stress of about 1 GPa, and aged them: it put a vacancy (neutral, and +2) or a proton at each O, or a hydride beside each metal atom, relaxed, undid that and relaxed again, and kept any form that was over 0.04 eV lower with no O–O or metal–metal bond. A wider search can still find lower ones. A sputtered or ALD film isn't made so, and its structure may differ.", "known_errors": "Against PySCF's r²SCAN with all electrons in 11 small molecules, the gradients at In, Ga and Zn were on average 10 to 12% too small with the usual potentials, and 2 to 4% with semicore ones, which free the next s and p shells. With either they were about 4% too small at O, and 3% too large at H. In four cells of amorphous InGaZnO₄, semicore potentials raised In's by 10%, Ga's by 9% and Zn's by 4%. No value here is corrected for that. In five defects' cells with the usual potentials, a cutoff of 600 eV or four k-points moved an element's in r²SCAN by under 1% on average. No larger cell was tried, and no second code has repeated a film.", "lab_check": "Against seven measured couplings of Zn, Ga and O in crystalline oxides and hydroxides, r²SCAN's median miss was 20%, which misses our bar of 15%, LAK's 20% and HSE06's 18%. r²SCAN's were 20 to 26% too small at three Ga, 43% at the one Zn, and up to 17% too large at three O. With semicore potentials, which we tried afterwards, its median miss was 18%. We found none at In or H, or in a film.", "series": "Quadrupole couplings: oxygen vacancies in amorphous In–Ga–Zn oxide (In:Ga:Zn = 1:3:2)", "cell": {"name": "cell 6, site 100", "atoms_with_no_defect": "In12 Ga36 Zn24 O96", "side_Å": 12.77, "film's_density_g/cm³": 5.48}, "charge": "0", "metals_about_the_vacant_site_in_the_perfect_film": "InZn2", "atoms_within_4_Å_of_the_defect_or_described_below,_by_their_numbers_in_this_cell,_xyz_in_Å": "the vacant site: 0.00 0.00 0.00; Zn 52: -1.41 0.56 0.90; In 11: 0.16 1.29 -1.24; Zn 65: 1.70 -0.64 0.28; O 96: 1.33 1.49 2.11; O 145: -2.12 -0.99 1.82; O 78: 1.61 -1.34 2.11; O 86: -1.08 0.34 -2.77; O 134: 1.95 -2.06 -1.12; O 112: -2.89 0.81 -0.54; O 102: -1.85 -2.44 -1.13; O 80: 2.03 0.51 -2.52; O 101: 1.82 2.73 -0.69; In 3: -2.62 -0.76 -1.98; O 98: -1.17 3.09 -0.81; O 117: 3.37 0.41 0.06; In 7: -1.65 -2.85 0.86; O 74: -1.60 2.37 1.91; Ga 46: 1.56 0.05 3.28; Ga 36: 2.21 2.76 1.11; Ga 37: 2.25 -1.34 -2.79; Ga 20: 3.36 1.54 -1.49", "nuclei": [{"nucleus": "¹⁷O of atom 78", "is": "the most changed O within 4 Å", "neighbours_(and_how_many_O_each_metal_has)": "Ga at 1.82 Å (4 O), Ga at 1.88 Å (4 O), Zn at 1.96 Å (3 O)", "from_the_defect_Å": 2.97, "in_the_perfect_film": "Ga at 1.81 Å (4 O), Ga at 1.86 Å (4 O), Zn at 1.97 Å (4 O)", "moved_from_there_Å": 0.16, "in_the_perfect_film_in_r²SCAN": {"C_Q_MHz": 6.03, "η": 0.54}, "C_Q_MHz": {"r²SCAN": 6.13, "LAK": 5.72, "HSE06": 6.33}, "η": {"r²SCAN": 0.34, "LAK": 0.35, "HSE06": 0.35}}, {"nucleus": "¹¹⁵In of atom 11", "is": "a metal with a share of the trapped electrons", "neighbours": "O at 2.19, 2.26, 2.28, 2.33 and 2.39 Å; nearest metal Zn at 2.76 Å", "from_the_defect_Å": 1.8, "in_the_perfect_film": "O at 2.05, 2.14, 2.18, 2.20, 2.21 and 2.32 Å; nearest metal Zn at 3.17 Å", "moved_from_there_Å": 0.25, "s_electrons_gained_in_r²SCAN": 0.12, "in_the_perfect_film_in_r²SCAN": {"C_Q_MHz": 210, "η": 0.78}, "C_Q_MHz": {"r²SCAN": -203, "LAK": -216, "HSE06": -223}, "η": {"r²SCAN": 0.98, "LAK": 0.92, "HSE06": 0.96}}], "other_atoms_within_4_Å": {"columns": "the atom (and its neighbours), its distance from the defect in Å, C_Q in MHz in the perfect film in r²SCAN, the same here in r²SCAN, LAK and HSE06, and η here in r²SCAN", "rows": ["Zn 52 (3 O, was 4 O) 1.77 19.4 -15.2 -15.3 -15.7 0.46", "Zn 65 (3 O, was 4 O) 1.84 13.2 14.9 14.4 14.5 0.59", "O 96 (InGa2) 2.90 4.22 3.73 3.49 3.94 0.78", "O 145 (InGaZn) 2.96 3.95 4.60 4.29 4.75 0.79", "O 86 (In2Zn2) 2.99 0.99 -0.77 -0.73 0.77 0.70", "O 134 (Ga2Zn) 3.05 5.54 5.68 5.24 5.85 0.26", "O 112 (InGa2Zn) 3.05 -1.16 -1.02 -0.96 -1.14 0.46", "O 102 (In2Zn) 3.26 5.71 5.46 4.96 5.74 0.49", "O 80 (In2Ga2) 3.28 -2.98 -3.22 -3.11 -3.29 0.54", "O 101 (InGa2Zn, was InGa2) 3.35 -3.63 -3.30 -3.19 -3.44 0.20", "In 3 (5 O) 3.37 -237 -221 -219 -235 0.62", "O 98 (In2GaZn) 3.40 2.40 -2.36 -2.32 -2.46 0.86", "O 117 (Ga2Zn) 3.40 4.85 4.93 4.64 5.09 0.55", "In 7 (5 O) 3.41 284 264 261 279 0.34", "O 74 (InGaZn2) 3.44 2.29 2.54 2.40 2.64 0.42", "Ga 46 (4 O) 3.63 19.4 19.5 19.6 20.1 0.67", "Ga 36 (4 O) 3.70 26.2 26.6 26.9 27.6 0.51", "Ga 37 (4 O) 3.83 11.1 10.0 9.8 10.3 0.42", "Ga 20 (6 O, was 5 O) 3.99 -19.7 -21.1 -21.4 -21.9 0.52"]}, "run_times": ["r²SCAN ground state, with core levels and field gradients, in VASP, 2 runs (167 to 168 atoms): 457 to 1,169 s each on 16 vCPUs (AMD EPYC).", "LAK ground state, with core levels and field gradients, in VASP (167 atoms): 1,014 s on 16 vCPUs (AMD EPYC).", "HSE06 ground state, with core levels and field gradients, in VASP (167 atoms): 1,896 s on 16 vCPUs (Intel Xeon)."]}